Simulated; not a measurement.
{"formula": "Ac4N2Te2S", "space_group": "C2/m", "property": "spin–orbit splittings at the band edges", "method": {"name": "r²SCAN with spin–orbit coupling", "program": "dft", "known_error": "In our tests on 11 semiconductors with no atom heavier than tellurium, r²SCAN's split-off energies were typically 5% under the measured ones (in Carrier and Wei, arXiv:cond-mat/0403409), while its gaps are usually too narrow, and its spin splittings have had only one test against measurement (Sakano et al., arXiv:1205.3005)."}, "notes": ["The bands, and so the gap, were made self-consistent with spin–orbit coupling, with no atom moved.", "The crystal has an inversion, which with time reversal keeps every level twofold, so no band's spins are split.", "Coordinates of k are in the reciprocal axes of the conventional cell.", "The remaining notes are on the crystal's structure and ground state.", "Without spin–orbit coupling, a narrow gap in r²SCAN+rVV10 of a compound of Sb, Te, Hg or Tl can be too wide as well as too narrow."], "structure": {"cell": {"a": 16.313, "b": 4.311, "c": 7.91, "beta": 109.28}, "sites": [["Ac", "4i", 0.2108, 0, 0.1595], ["Ac", "4i", 0.465, 0, 0.2358], ["N", "4i", 0.3282, 0, 0.0193], ["Te", "4i", 0.1301, 0, 0.5362], ["S", "2a", 0, 0, 0]], "relaxed_in": "r²SCAN+rVV10", "starting_structure": "a calculated one from the Alexandria database"}, "values": {"r²SCAN_gap_without_the_coupling_eV": 1.12, "r²SCAN_gap_with_the_coupling_eV": 1.02, "valence_top_at": "Γ", "conduction_bottom_at": "zone-boundary point k = (1, 0, 0)", "valence_spin_splitting_meV": 0, "valence_spin_splitting_coefficient_α_eV_Å": 0, "conduction_spin_splitting_meV": 0, "conduction_spin_splitting_coefficient_α_eV_Å": 0}, "ground_state": {"method": "r²SCAN+rVV10", "program": "dft", "energy_above_hull_meV_per_atom": 0, "magnetic_order": "none"}, "notes_on_the_results": {"notes": ["Without the coupling, neither edge is a threefold level that lies clear of the other bands, so no split-off energy is given."]}, "run_times": {"this_property": ["r²SCAN single point, 2 runs (9 atoms): 12 s (36 k-points) and 32 s (160 k-points) on 4 vCPUs (Intel Xeon).", "r²SCAN single point with band energies, 2 runs (9 atoms, 36 k-points): 14 s (bands at 10 k-points) and 41 s (bands at 60 k-points) on 4 vCPUs (Intel Xeon).", "r²SCAN+SOC single point with band energies (9 atoms, 36 k-points, with a search for the band edges over many further k-points): 2.9 min on 16 vCPUs (AMD EPYC).", "Together these used 53 vCPU-minutes."]}}